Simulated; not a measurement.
{"formula": "ZrCl4", "space_group": "P2/c", "property": "relaxed structure and ground state", "method": {"name": "PBEsol", "program": "VASP 6.6.1", "in_general": "The crystal is relaxed with density functional theory in VASP, a plane-wave PAW code, using PBEsol, a GGA functional, with spin. DFT starts from a learned potential's guess (PET-MAD or PET-OMat) where that lies near the starting structure, and from the starting structure too where the guess goes far. A few collinear magnetic orders are tried wherever a moment survives, and the relaxation keeps the starting symmetry unless such an order lowers it. All this is at 0 K, for perfectly ordered crystals, without zero-point energy, spin–orbit coupling, a Hubbard U or long-range dispersion forces. VASP gives the energies, forces and stresses, and our own optimiser moves the atoms and the cell, with the stress corrected for the finite cutoff.", "caveats": ["A structure of 1931 has it as cubic. This is the accepted monoclinic one, with chains of octahedra."]}, "structure": {"cell": {"a": 6.617, "b": 7.773, "c": 6.213, "beta": 107.21}, "sites": [["Zr", "2e", 0, 0.1567, 0.25], ["Cl", "4g", 0.2154, 0.1017, 0.9898], ["Cl", "4g", 0.2446, 0.3474, 0.4696]], "relaxed_in": "PBEsol", "starting_structure": "a measured one from the Crystallography Open Database", "before_relaxation": {"space_group": "P2/c", "cell": {"a": 6.361, "b": 7.407, "c": 6.256, "beta": 109.3}, "sites": [["Zr", "2e", 0, 0.1641, 0.25], ["Cl", "4g", 0.2263, 0.1076, 0.9978], ["Cl", "4g", 0.2552, 0.3629, 0.4795]]}}, "values": {"volume_Å3_per_atom": 30.52, "density_g_per_cm3": 2.54, "formation_energy_eV_per_atom": -1.863, "band_gap_eV": 3.69, "least_direct_gap_eV": 3.74, "magnetic_order": "none"}, "measured": ["Measured at an unlisted temperature: a = 6.361 Å, b = 7.407 Å, c = 6.256 Å and β = 109.30° (Krebs, Zeitschrift für anorganische und allgemeine Chemie 378, 263, 1970; COD 1537550). The relaxed volume is 9.7% larger. In the measured cell, the relaxed fractional coordinates put every atom within 0.14 Å of its measured place."], "notes_on_the_results": {"notes": ["Relaxed ZrCl₄: space group P2/c, 10 atoms in the primitive cell, 30.52 Å³ per atom, 2.54 g/cm³", "Neighbours: Zr has 6 Cl (2 at 2.32, 2 at 2.49 and 2 at 2.65 Å) [ZrCl₆ octahedron, uneven bonds, angles 80 to 101°]. Cl1 has 2 Zr at 2.49 and 2.65 Å (100° apart). Cl2 has 1 Zr at 2.32 Å. The shortest Zr–Zr distance is 3.95 Å.", "The strongest bonds, judged by their lengths, form chains, and the shortest contact between those is Cl–Cl at 3.91 Å.", "Formation energy: −1.863 eV per atom, from hcp Zr (space group P6_3/mmc) and Cl₂ molecules.", "Magnetism: no moments survive from a start with parallel spins.", "Band gap (PBEsol): 3.69 eV, indirect, from Γ to the zone-boundary point k = (0, 0.5, 0). The least direct gap is 3.74 eV, at a point near k = (0.33, 0, −0.44). Here k is in the reciprocal axes of the conventional cell."]}, "run_times": {"this_calculation": ["VASP, PBEsol single point (10 atoms, 16 k-points, spin-polarised, light settings): 44 s on 16 vCPUs (AMD EPYC).", "The learned potential PET-OMat, finite-difference Hessian to precondition DFT's relaxation, 2 runs (10 atoms): 10 to 12 s each on 4 vCPUs (AMD EPYC).", "VASP, PBEsol relaxation, 2 runs (10 atoms): 2.0 min (16 k-points, 6 steps) and 2.9 min (72 k-points, 3 steps) on 16 vCPUs (AMD EPYC).", "VASP, PBEsol single point with band energies (10 atoms, 36 k-points, bands at 143 k-points): 1.8 min on 16 vCPUs (AMD EPYC).", "Together these used 2.0 vCPU-hours."]}}